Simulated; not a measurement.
{"formula": "C13H18N8", "space_group": "P-1", "property": "effective masses", "method": {"name": "r²SCAN+rVV10 without spin–orbit coupling or phonons, as the bare bands' conductivity masses, averaged over each edge's carriers at 300 K", "program": "The DFT code and BoltzTraP2 26.3.1"}, "notes": ["A carrier's mass is the harmonic mean over directions.", "The distance to the next band is the least at one k-point, among the states within 0.1 eV of the edge.", "A density-of-states mass gives the effective density of states at 300 K, and can lie under the conductivity mass where a band isn't parabolic.", "Coordinates of k are in the reciprocal axes of the conventional cell.", "The remaining notes are on the crystal's structure and ground state.", "In a crystal of molecules, the gap in r²SCAN+rVV10 was typically 35 to 45% narrower than by G₀W₀ in our tests."], "caution": "Some of these results are doubtful; see the notes after them.", "structure": {"cell": {"a": 8.113, "b": 9.352, "c": 9.512, "alpha": 94.07, "beta": 104.75, "gamma": 105.96}, "sites": [["C", "2i", 0.0249, 0.4869, 0.2199], ["C", "2i", 0.1338, 0.9761, 0.7473], ["C", "2i", 0.2048, 0.946, 0.1361], ["C", "2i", 0.2152, 0.4581, 0.9121], ["C", "2i", 0.2239, 0.5351, 0.2935], ["C", "2i", 0.2443, 0.4421, 0.5358], ["C", "2i", 0.2465, 0.6848, 0.8352], ["C", "2i", 0.2496, 0.8574, 0.563], ["C", "2i", 0.2896, 0.9284, 0.7223], ["C", "2i", 0.3011, 0.3283, 0.5939], ["C", "2i", 0.3442, 0.3282, 0.3812], ["C", "2i", 0.3997, 0.0133, 0.1649], ["C", "2i", 0.4646, 0.0597, 0.7656], ["H", "2i", 0.0106, 0.8827, 0.7154], ["H", "2i", 0.1154, 0.0641, 0.6806], ["H", "2i", 0.1284, 0.7612, 0.5319], ["H", "2i", 0.1336, 0.0247, 0.0951], ["H", "2i", 0.163, 0.0221, 0.8625], ["H", "2i", 0.155, 0.8416, 0.0578], ["H", "2i", 0.1736, 0.9145, 0.237], ["H", "2i", 0.1874, 0.5222, 0.5763], ["H", "2i", 0.2019, 0.2571, 0.9781], ["H", "2i", 0.2294, 0.9421, 0.4925], ["H", "2i", 0.2675, 0.6521, 0.3457], ["H", "2i", 0.2939, 0.5297, 0.2101], ["H", "2i", 0.3031, 0.2957, 0.7007], ["H", "2i", 0.3631, 0.8232, 0.5473], ["H", "2i", 0.3801, 0.3038, 0.2823], ["H", "2i", 0.4202, 0.3769, 0.0221], ["H", "2i", 0.4639, 0.1481, 0.8479], ["H", "2i", 0.4894, 0.1115, 0.6706], ["N", "2i", 0.0365, 0.4114, 0.8483], ["N", "2i", 0.0695, 0.6499, 0.7692], ["N", "2i", 0.2747, 0.4419, 0.4005], ["N", "2i", 0.2851, 0.3603, 0.9829], ["N", "2i", 0.3266, 0.5935, 0.9093], ["N", "2i", 0.3475, 0.8231, 0.824], ["N", "2i", 0.3633, 0.2573, 0.4964], ["N", "2i", 0.4673, 0.1424, 0.1301]], "relaxed_in": "r²SCAN+rVV10", "starting_structure": "a measured one from the Crystallography Open Database"}, "values": {"electron_mass_mₑ": 2.9, "electron_masses_by_direction_mₑ": {"at 12° from a": 1.4, "at 6° from b": 3.8, "at 5° from the normal to the ab plane": 24}, "electron_density_of_states_mass_mₑ": 3.5, "effective_density_of_conduction_states_at_300_K_per_cm3": 1.7e+20, "conduction_bottom_at": "zone-boundary point k = (0, 0.5, −0.5)", "distance_to_the_next_conduction_band_eV": 0.21, "hole_mass_mₑ": 8.3, "hole_masses_by_direction_mₑ": {"at 4° from [111]": 4.7, "at 19° from a": 8.3, "at 3° from [01−1]": 38}, "hole_density_of_states_mass_mₑ": 7.1, "effective_density_of_valence_states_at_300_K_per_cm3": 4.7e+20, "valence_top_at": "zone-boundary point k = (−0.5, 0.5, 0.5)", "distance_to_the_next_valence_band_eV": 0.01}, "ground_state": {"method": "r²SCAN+rVV10", "program": "dft", "energy_above_hull_meV_per_atom": 164, "magnetic_order": "none"}, "notes_on_the_results": {"on_the_method": {"known_error": "We have no test on crystals of molecules or on bands as narrow as its holes', whose masses depend strongly on the functional, and whose real carriers often hop as small polarons."}}, "run_times": {"this_property": ["r²SCAN+rVV10 single point with band energies, 5 runs (78 atoms, 18 k-points): from 14 s (bands at 42 k-points) to 2.8 min (bands at 320 k-points) on 16 vCPUs, summing to 5.1 min.", "BoltzTraP2, band interpolation and Boltzmann transport (78 atoms, 5 bands, 458 irreducible k-points): 4 s on 4 vCPUs (AMD EPYC).", "Together these used 82 vCPU-minutes."]}}